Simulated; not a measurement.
{"formula": "Ga2SiTe", "space_group": "I-42d", "property": "vacancy", "of": {"defect": "Te vacancy", "charge": 0}, "method": {"name": "r²SCAN+rVV10 supercell, relaxed in a fixed cell", "program": "dft", "known_error": "In 25 pure metals the vacancy's energy was 0.3 eV from the measured one on average and up to 1.1 eV off, and five vacancies other than O's in compounds with a gap were 0.2 to 1.1 eV too low; no alloy or metallic compound was checked, and of magnetic compounds only two oxides, whose O vacancies were 0.3 and 0.9 eV too high."}, "notes": ["It is in a supercell of 64 atoms that repeats every 11.8 Å.", "In the compound the chemical potential of Te is at most its element's, and wherever it is lower, the vacancy costs less by as much.", "Only the neutral defect was calculated, though in a crystal with a gap a charged one may cost less.", "The values leave out spin–orbit coupling.", "The remaining notes are on the crystal's structure and ground state.", "Without spin–orbit coupling, a narrow gap in r²SCAN+rVV10 of a compound of Sb, Te, Hg or Tl can be too wide as well as too narrow.", "With spin–orbit coupling a gap in r²SCAN+rVV10 is usually too narrow, so it needn't be nearer the real one than the gap without."], "structure": {"cell": {"a": 5.882, "c": 11.786}, "sites": [["Ga", "8d", 0.2003, 0.25, 0.125], ["Si", "4a", 0, 0, 0], ["Te", "4b", 0, 0, 0.5]], "relaxed_in": "r²SCAN+rVV10", "starting_structure": "a calculated one from the Alexandria database"}, "values": {"formation_energy_with_its_atom_put_in_its_element_eV": 3.38, "the_same_with_no_atom_moved_eV": 3.72, "element_as": "trigonal Te (space group P3_121)", "change_of_net_moment_muB": 0.0}, "ground_state": {"method": "r²SCAN+rVV10", "program": "dft", "energy_above_hull_meV_per_atom": 28, "magnetic_order": "none"}, "notes_on_the_results": {"notes": ["Relaxing moves the nearest atoms: 4 Ga by between 0.66 Å inwards and 0.32 Å outwards. The only distance that shortens by 0.4 Å or more, to under 3.6 Å, is Ga–Ga, from 4.38 to 2.82 Å.", "The crystal's gap in r²SCAN+rVV10 is 1.04 eV, and the vacancy leaves no level deep in it, and no free electrons or holes. Its empty levels lie down to about 0.1 eV under the conduction band, and its filled levels lie in the valence band or near it, so any electrons that it frees lie that low, which doesn't rule out a deep donor.", "A learned potential (PET-OMat) gave DFT its first guess. It also pushed the atoms around this vacancy to look for other minima, and the lowest that it reached in that way led DFT to the form that counts. Such a search can miss a still lower one. Also relaxed: the same site from its first guess, 0.19 eV higher (its largest move is Ga's 0.22 Å)."]}, "run_times": {"this_property": ["The learned potential PET-OMat, relaxations of a supercell with a vacancy (63 atoms, 1 defect position): 43 s on 16 vCPUs (AMD EPYC).", "r²SCAN+rVV10 relaxation in a fixed cell, 3 runs (9 k-points): from 32 s (63 atoms, 6 steps) to 90 s (63 atoms, 9 steps) on 16 vCPUs (AMD EPYC), summing to 3.0 min.", "r²SCAN+rVV10 single point, 6 runs (63 atoms): from 33 s (9 k-points) to 73 s (9 k-points, spin-polarised) on 16 vCPUs (AMD EPYC), summing to 5.0 min.", "r²SCAN+rVV10 single point, 2 runs (8 atoms): 6 s (72 k-points) and 11 s (128 k-points) on 4 vCPUs (Intel Xeon).", "Together these used 2.3 vCPU-hours.", "Its runs, timed or not, include those on the perfect crystal, but not any shared ones behind its element's energy."]}}